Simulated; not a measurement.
{"formula": "Rb3NaBe2F8", "space_group": "P-3m1", "property": "lattice thermal conductivity", "of": {"temperature_K": 300}, "method": {"name": "harmonic phonons by finite displacements in r²SCAN", "program": "Our DFT code for the forces and phonopy 4.13 for the interpolation, with our own scripts for the force constants and sums", "known_error": "In our tests of r²SCAN, 11 of 136 crystals with a measured structure had an imaginary mode, and in 7 crystals whose lowest mode was at 20i to 73i cm⁻¹, VASP's lay within 9 cm⁻¹ of it."}, "notes": ["The remaining notes are on the crystal's structure and ground state.", "The gap of a halide in r²SCAN is typically 25 to 35% too narrow, by our tests."], "caution": "Some of these results are doubtful; see the notes after them.", "values": {"conductivity_W_per_m_K": null}, "structure": {"cell": {"a": 5.722, "c": 7.452}, "sites": [["Rb", "1a", 0, 0, 0], ["Rb", "2d", "1/3", "2/3", 0.3232], ["Na", "1b", 0, 0, 0.5], ["Be", "2d", "1/3", "2/3", 0.7585], ["F", "2d", "1/3", "2/3", 0.9617], ["F", "6i", 0.1857, 0.8143, 0.6816]], "relaxed_in": "r²SCAN", "starting_structure": "a measured one from the Crystallography Open Database"}, "ground_state": {"method": "r²SCAN", "program": "our DFT code", "energy_above_hull_meV_per_atom": 0, "magnetic_order": "none"}, "notes_on_the_results": {"notes": ["No conductivity was calculated, since the Boltzmann equation needs every phonon to be real.", "There are imaginary modes at 2 of the 5 wavevectors that were calculated. The lowest calculated mode is 22i cm⁻¹ at K. It has 89% of its kinetic energy on F. F moves furthest. So the crystal would probably distort at 0 K, unless zero-point motion prevents it. Heat can make such a structure stable, which harmonic phonons can't show."]}, "run_times": {"this_property": ["Our DFT code, r²SCAN single point, 16 runs (14 atoms): from 8 s to 16 s (both of those: 4×4×4 k-mesh) on 4 vCPUs (AMD EPYC), summing to 3.7 min.", "Our DFT code, r²SCAN single point, 42 runs: from 9 s (28 atoms, 32 k-points) to 20 s (42 atoms, 3×3×3 k-mesh) on 16 vCPUs (AMD EPYC), summing to 8.8 min.", "Our DFT code, r²SCAN DFPT permittivity and Born charges with their ground state (14 atoms, 48 k-points, further k-points of its own for the field's response): 9 s on 16 vCPUs (AMD EPYC).", "phonopy, phonon spectrum and thermal properties from given force constants (14 atoms): 4 s on 4 vCPUs (AMD EPYC).", "phonopy, phonon density of states from given force constants (14 atoms): 4 s on 4 vCPUs (AMD EPYC).", "Together these used 2.6 vCPU-hours."]}}